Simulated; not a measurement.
{"formula": "SrAl4Sb2O12", "space_group": "I4/m", "property": "large polarons", "method": {"name": "r²SCAN, by Fröhlich's model and Feynman's solution of it, from the band masses, the Born charges and the vibrations at Γ", "program": "dft", "known_error": "In our tests on six simple semiconductors and halides, the electrons' coupling lay within 20% of the value that follows from measurements in five (listed by Devreese, arXiv:cond-mat/0004497) and was half of it in CuCl (whose measured phonon we took from memory), and holes, edges of d or f bands and compounds of Pb, Bi or Po weren't tested."}, "notes": ["Spin–orbit coupling is left out. Where an edge is made of the levels of Sb, other than s levels, it can change that carrier's mass severalfold, and the other values change with the mass.", "Masses are in electron masses, at the polar phonons' energy from each band edge, and α is the Fröhlich coupling. The model leaves out short-range forces, which can trap a carrier whatever its α.", "The remaining notes are on the crystal's structure and ground state.", "The gap in r²SCAN is typically 20 to 30% too narrow, by our tests."], "caution": "Some of these results are doubtful; see the notes after them.", "structure": {"cell": {"a": 9.792, "c": 8.779}, "sites": [["Sr", "4e", 0, 0, 0.224], ["Al", "16i", 0.1489, 0.3334, 0.1658], ["Sb", "8h", 0.1648, 0.6488, 0], ["O", "8h", 0.1489, 0.1981, 0], ["O", "8h", 0.1584, 0.4513, 0], ["O", "16i", 0.0395, 0.6679, 0.174], ["O", "16i", 0.1543, 0.1986, 0.3304]], "relaxed_in": "r²SCAN", "starting_structure": "a guess, made by putting other elements into another crystal's structure, and relaxing or resizing it with learned potentials"}, "values": {"electron_frohlich_coupling": 2.49, "electron_polaron_binding_meV": 154, "electron_polaron_mass_m_e": 0.73, "hole_frohlich_coupling": 5.08, "hole_polaron_binding_meV": 328, "hole_polaron_mass_m_e": 7.8, "mean_longitudinal_polar_phonon_meV": 60}, "ground_state": {"method": "r²SCAN", "program": "dft", "energy_above_hull_meV_per_atom": 1, "magnetic_order": "none"}, "notes_on_the_results": {"notes": ["ε∞ is 3.25 and ε₀ is 12.7, and 1/ε∞ − 1/ε₀, as a mean over directions, is 0.229. The longitudinal polar modes that screen most lie between 14 and 106 meV. One mean stands for them only roughly.", "Electrons, at Γ: the conductivity mass is 0.44, and α uses ⟨√m⟩² = 0.44. Summed over the polar modes, α is 2.49, and with a mean phonon of 60 meV the length √(ħ/2mω) is 12.0 Å. The polaron is bound by 154 meV, and its mass is 0.73.", "Holes, at Γ: the conductivity mass is 1.8, and α uses ⟨√m⟩² = 1.8. Summed over the polar modes, α is 5.08, and with a mean phonon of 60 meV the length √(ħ/2mω) is 5.9 Å. The polaron is bound by 328 meV, and its mass is 7.8. So heavy a carrier, with so short a length, may really be a small polaron, which this model doesn't describe."]}, "run_times": {"this_property": ["r²SCAN DFPT Γ-point phonons, permittivity and Born charges with their ground state (38 atoms, 3×3×3 k-mesh, further k-points of its own for the field's response): 68 s on 16 vCPUs (AMD EPYC).", "r²SCAN single point with band energies (38 atoms, 3×3×3 k-mesh, bands at 49 k-points): 11 s on 16 vCPUs (AMD EPYC).", "Together these used 21 vCPU-minutes."]}}